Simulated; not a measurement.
{"formula": "FeGa2(PO4)3", "space_group": "C2", "property": "electronic permittivity and Born charges", "method": {"name": "HSE06 perturbation theory, with the ions held, on the structure from r²SCAN+U (U = 2.5 eV on Fe), in its magnetic order", "program": "dft", "known_error": "In our tests of HSE06 on 15 magnetic insulators, beside four in which it gave no value or didn't finish, the electronic permittivity was typically 6% from the measured one, and no crystal's mean error was much over 10%, except in two compounds of Eu, whose values were 20 and 51% too high."}, "notes": ["The indices and the reflectance, at normal incidence, hold well below the gap and above the vibrations, and the polarisability is by Clausius and Mossotti's relation. A single permittivity is a mean over directions, and the single index and the reflectance follow from the mean electronic permittivity. The principal indices are listed lowest first, and the birefringence is their spread.", "Tensors have x along a and y in the plane of a and b, and a Born tensor is that of the atom at its site's listed position, with a row for each direction of the field. An element's sites are numbered in the structure's order.", "The structure's stability wasn't tested in HSE06.", "The remaining notes are on the crystal's structure and ground state.", "In our tests on oxides, the gap in r²SCAN with a U missed measured ones by 0.5 eV on average, and was about as often too wide as too narrow.", "r²SCAN+U can choose the wrong magnetic order, or give one to a crystal that really has none."], "structure": {"cell": {"a": 8.647, "b": 4.902, "c": 11.158, "beta": 90.45}, "sites": [["Fe", "2a", 0, -0.0052, 0], ["Ga", "4c", 0.2304, 0.3174, 0.6643], ["P", "2b", 0, 0.0014, 0.5], ["P", "4c", 0.2273, 0.3177, 0.1705], ["O", "4c", 0.0491, 0.1829, 0.6058], ["O", "4c", 0.0701, 0.2051, 0.13], ["O", "4c", 0.1328, 0.816, 0.4596], ["O", "4c", 0.1599, 0.7906, 0.9345], ["O", "4c", 0.2081, 0.6635, 0.7203], ["O", "4c", 0.2055, 0.6178, 0.2061]], "relaxed_in": "r²SCAN+U (U = 2.5 eV on Fe)", "starting_structure": "a calculated one from the Materials Project"}, "values": {"electronic_permittivity": 2.68, "refractive_index": 1.64, "principal_refractive_indices": [1.609, 1.645, 1.656], "birefringence": 0.047, "reflectance_below_the_gap": 0.058, "electronic_polarisability_Å3_per_formula_unit": 20.3, "electronic_permittivity_tensor": [[2.73, 0, -0.02], [0, 2.59, 0], [-0.02, 0, 2.72]], "born_charges_e": [{"site": "Fe", "mean": 3.13, "tensor": [[3.57, 0, 0.42], [0, 2.71, 0], [-0.39, 0, 3.12]]}, {"site": "Ga", "mean": 3.08, "tensor": [[2.8, 0.27, -0.18], [0.3, 3.12, -0.29], [0.14, 0.29, 3.3]]}, {"site": "P1", "mean": 3.77, "tensor": [[3.91, 0, 0.65], [0, 3.35, 0], [-0.55, 0, 4.05]]}, {"site": "P2", "mean": 3.96, "tensor": [[4.09, 0.28, -0.58], [0.62, 3.8, -0.72], [0.4, 0.64, 3.99]]}, {"site": "O1", "mean": -1.7, "tensor": [[-1.69, -0.57, -0.72], [-0.41, -1.44, -0.56], [-0.53, -0.69, -1.99]]}, {"site": "O2", "mean": -1.81, "tensor": [[-2.22, -0.78, -0.78], [-0.83, -1.48, -0.53], [-0.8, -0.67, -1.72]]}, {"site": "O3", "mean": -1.73, "tensor": [[-2.13, 0.65, 0.61], [0.59, -1.36, -0.28], [0.81, -0.33, -1.69]]}, {"site": "O4", "mean": -1.8, "tensor": [[-2.39, 0.49, 1.18], [0.68, -1.2, -0.48], [0.94, -0.17, -1.82]]}, {"site": "O5", "mean": -1.72, "tensor": [[-1.13, -0.01, -0.06], [-0.15, -2.03, -0.9], [-0.35, -0.75, -2.0]]}, {"site": "O6", "mean": -1.72, "tensor": [[-1.07, 0, -0.01], [-0.02, -2.45, -0.6], [-0.13, -0.88, -1.66]]}]}, "ground_state": {"method": "r²SCAN+U", "program": "dft", "energy_above_hull_meV_per_atom": 6, "magnetic_order": "antiferromagnetic"}, "run_times": {"this_property": ["HSE06 single point (36 atoms, 6 k-points, spin-polarised): 60 s on 16 vCPUs (Intel Xeon).", "HSE06 DFPT permittivity and Born charges with their ground state (36 atoms, 6 k-points, further k-points of its own for the field's response, spin-polarised): 5.2 min on 32 vCPUs (Intel Xeon).", "Together these used 3.0 vCPU-hours."]}}